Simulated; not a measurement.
{"formula": "Bi2S6O21", "space_group": "P-1", "property": "pair of antisites", "of": {"defect": "O and S on each other's sites", "ends_as": "another defect, in which an exchanged atom lies far from the site that it was given", "charge": 0}, "method": {"name": "r²SCAN supercell, relaxed in a fixed cell", "program": "dft", "known_error": "It wasn't checked against measurement; in our tests larger cells changed it by up to 0.52 eV, and may change it by more where the two atoms aren't neighbours or leave their sites."}, "notes": ["Those differ slightly, which adds to the error of any difference between the runs, and can by itself fail a check.", "Two nearby atoms of unlike elements, from among O and S, were exchanged in a supercell of 116 atoms that repeats every 11.8 Å, and all atoms were relaxed in the fixed cell.", "Only the neutral defect was calculated, though in a crystal with a gap a charged one may cost less.", "An element's sites are numbered in the order in which the structure lists them.", "The values leave out spin–orbit coupling.", "The remaining notes are on the crystal's structure and ground state.", "With spin–orbit coupling a gap in r²SCAN is usually too narrow, so it needn't be nearer the real one than the gap without."], "caution": "Some of these results are doubtful; see the notes after them.", "values": {"energy_to_exchange_two_nearby_atoms_eV": 4.77}, "structure": {"cell": {"a": 6.623, "b": 10.239, "c": 11.66, "alpha": 90.78, "beta": 96.42, "gamma": 94.46}, "sites": [["Bi", "2i", 0.0821, 0.0927, 0.2639], ["Bi", "2i", 0.3326, 0.4138, 0.7196], ["S", "2i", 0.0812, 0.8112, 0.4512], ["S", "2i", 0.1413, 0.445, 0.2375], ["S", "2i", 0.172, 0.1672, 0.9297], ["S", "2i", 0.2023, 0.6686, 0.9063], ["S", "2i", 0.4268, 0.0694, 0.7733], ["S", "2i", 0.4586, 0.7022, 0.5398], ["O", "2i", 0.0028, 0.9106, 0.1304], ["O", "2i", 0.0054, 0.5087, 0.6904], ["O", "2i", 0.0236, 0.422, 0.1108], ["O", "2i", 0.0314, 0.8035, 0.569], ["O", "2i", 0.0747, 0.2476, 0.6344], ["O", "2i", 0.16, 0.9409, 0.42], ["O", "2i", 0.1761, 0.7761, 0.8259], ["O", "2i", 0.1834, 0.1666, 0.0529], ["O", "2i", 0.206, 0.2969, 0.8826], ["O", "2i", 0.2148, 0.3203, 0.2734], ["O", "2i", 0.2256, 0.703, 0.0254], ["O", "2i", 0.2433, 0.0081, 0.707], ["O", "2i", 0.2609, 0.7162, 0.442], ["O", "2i", 0.306, 0.5423, 0.2217], ["O", "2i", 0.3455, 0.5789, 0.8708], ["O", "2i", 0.3702, 0.0881, 0.9049], ["O", "2i", 0.3736, 0.6258, 0.6294], ["O", "2i", 0.4087, 0.0141, 0.2096], ["O", "2i", 0.4178, 0.3733, 0.5282], ["O", "2i", 0.4577, 0.1683, 0.426], ["O", "2i", 0.4846, 0.1992, 0.7338]], "relaxed_in": "r²SCAN", "starting_structure": "a calculated one from the Materials Project"}, "ground_state": {"method": "r²SCAN", "program": "dft", "energy_above_hull_meV_per_atom": 0, "magnetic_order": "none"}, "notes_on_the_results": {"notes": ["The cheapest pair that stays exchanged is O7–S4 (1.46 Å), whose exchange takes 4.77 eV.", "The exchanged S ends 1.0 Å and the exchanged O ends 1.2 Å from the site that it was given, so the energy is that of what the swap turns into, and not of a plain pair of antisites. The distances that shorten by 0.4 Å or more, to under 3.6 Å, are 1 O–S from 2.45 to 1.45 Å, 1 O–S from 3.20 to 1.90 Å, 1 Bi–O from 4.39 to 2.62 Å, 1 Bi–S from 4.14 to 3.35 Å, 1 O–S from 3.90 to 2.99 Å, 2 O–S from 3.75 to 3.21 Å and 25 more, which may include new bonds. In all, 5 O and 1 S move by 0.9 to 2.0 Å.", "The crystal's gap in r²SCAN is 4.92 eV, and the swap leaves 2.0 electrons in it, about 0.6 eV above the valence band, and 2.0 empty states in it, about 4.3 eV above the valence band. Further empty levels lie down to about 0.1 eV under the conduction band, and further filled levels lie up to about 0.2 eV above the valence band.", "A learned potential (PET-OMat) finds that O7–S4 (1.46 Å) goes back, so DFT started that pair from the undistorted crystal. Also relaxed: O16–S3 (1.65 Å), 0.40 eV higher; O7–S4 (6.92 Å) from a pushed guess, 3.83 eV higher; O2–S2 (1.45 Å), 4.38 eV higher; O1–S3 (1.46 Å), 5.24 eV higher; O3–S4 (1.69 Å), 6.75 eV higher. O12–S5 (1.46 Å) and O20–S1 (3.22 Å) don't count, since on relaxing one of the two atoms goes back to its own site. But the exchange of O12–S5 (1.46 Å) then leaves another defect, with an atom of O 1.1 Å from the nearest O site. That takes only about 4.4 eV, on the relaxation's k-points and with no further check, so the crystal may disorder more easily than its swap suggests. Further pairs were relaxed only with that potential, which puts O3–S2 (1.60 Å), O10–S2 (1.45 Å), O13–S6 (1.65 Å) and 193 more higher, though it can misrank them. The relaxation kept any symmetry that the pair has, which may be all that stops its atoms from going back.", "The remaining notes are on the crystal's structure and ground state.", "The ground state's band edges weren't searched for again with spin–orbit coupling, so its gap with that may be too wide.", "Without spin–orbit coupling, a wide gap in r²SCAN of an oxide of Bi is typically within about 10% of the measured edge of absorption."]}, "run_times": {"this_property": ["The learned potential PET-OMat, relaxations of a supercell with an antisite pair, 2 runs (116 atoms): 8.5 min (12 defect positions) and 31 min (192 defect positions) on 16 vCPUs.", "r²SCAN relaxation in a fixed cell, 17 runs (116 atoms, 8 k-points): from 1.7 min (8 steps) to 22 min (spin-polarised, 44 steps) on 16 vCPUs, summing to 1.9 h.", "r²SCAN single point, 18 runs: from 17 s (58 atoms, 16 k-points) to 3.4 min (116 atoms, 18 k-points, spin-polarised) on 16 vCPUs (AMD EPYC), summing to 29 min.", "r²SCAN single point, 3 runs (116 atoms, 8 k-points, spin-polarised): 4.5 to 5.9 min each on 16 vCPUs (AMD EPYC), summing to 16 min.", "Together these used 54 vCPU-hours.", "Its runs, timed or not, include those on the perfect crystal."]}}